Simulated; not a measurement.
{"formula": "KLiFe2I8", "space_group": "C2/m", "property": "electric field gradients and quadrupole couplings", "method": {"name": "r²SCAN+U+rVV10 (U = 2.5 eV on Fe)", "program": "dft", "known_error": "In our tests on 74 crystals, none a known magnet or with a U, 83 quadrupole couplings lay typically 10% from the measured ones, but small ones can be far off, and in four salts with nearly degenerate d orbitals Fe's Mössbauer splittings were mostly 1.6 to 3 times too large."}, "notes": ["The gradients are for atoms at rest. Vzz is the tensor's principal value of largest size. A coupling is the size of eQVzz/h, for the isotope's tabulated quadrupole moment Q (Stone, IAEA, INDC(NDS)-0833, 2021). A site's number counts its element's sites in the structure's order.", "Spin–orbit coupling is left out, which can move the gradients at and beside I. In our tests it moved some heavy elements' by next to nothing, and Bi's in Bi₂Se₃ by over half.", "The gradients are those of the magnetic state, whose order, uneven filling of the orbitals or slight distortion can give a site a gradient or an asymmetry that the structure's symmetry forbids. Where it makes a site's atoms differ, the largest is given. An NQR line leaves out the hyperfine field of that order, which would split it.", "The remaining notes are on the crystal's structure and ground state.", "In our tests on five chlorides and bromides, the gap in r²SCAN with a U was up to 1.5 eV too narrow.", "With spin–orbit coupling a gap in r²SCAN+U+rVV10 is usually too narrow, so it needn't be nearer the real one than the gap without.", "r²SCAN+U+rVV10 can choose the wrong magnetic order, or give one to a crystal that really has none."], "caution": "The crystal's structure or ground state is in some doubt; see the notes after the results.", "values": {"sites": {"K": {"Vzz_1e21_V_per_m2": -1.13, "asymmetry": 0.66, "isotope": "39K", "quadrupole_coupling_size_MHz": 1.65, "highest_NQR_line_MHz": 0.881}, "Li": {"Vzz_1e21_V_per_m2": 0.028, "asymmetry": 0.59, "isotope": "7Li", "quadrupole_coupling_size_MHz": 0.027, "highest_NQR_line_MHz": 0.015}, "Fe": {"Vzz_1e21_V_per_m2": -1.43, "asymmetry": 0.18}, "I1": {"Vzz_1e21_V_per_m2": 31.6, "asymmetry": 0.23, "Vzz_axis": "towards a neighbouring Fe", "isotope": "127I", "quadrupole_coupling_size_MHz": 525, "highest_NQR_line_MHz": 156}, "I2": {"Vzz_1e21_V_per_m2": 31.5, "asymmetry": 0.08, "Vzz_axis": "towards a neighbouring Fe", "isotope": "127I", "quadrupole_coupling_size_MHz": 525, "highest_NQR_line_MHz": 157}, "I3": {"Vzz_1e21_V_per_m2": 33.6, "asymmetry": 0.13, "Vzz_axis": "towards a neighbouring Fe", "isotope": "127I", "quadrupole_coupling_size_MHz": 558, "highest_NQR_line_MHz": 167}}}, "structure": {"cell": {"a": 11.728, "b": 8.293, "c": 9.963, "beta": 96.54}, "sites": [["K", "2a", 0, 0, 0], ["Li", "2c", 0, 0, 0.5], ["Fe", "4i", 0.3876, 0, 0.722], ["I", "4i", 0.2487, 0, 0.5071], ["I", "4i", 0.3, 0, 0.9441], ["I", "8j", 0.0199, 0.2509, 0.7183]], "relaxed_in": "r²SCAN+U+rVV10 (U = 2.5 eV on Fe)", "starting_structure": "a calculated one from the Alexandria database"}, "ground_state": {"method": "r²SCAN+U+rVV10", "program": "dft", "energy_above_hull_meV_per_atom": 81, "magnetic_order": "antiferromagnetic"}, "notes_on_the_results": {"notes": ["By Löwdin's projections, I1's p orbital along the axis of Vzz holds 1.67 electrons, and the two across it 1.88 each on average; I2's p orbital along the axis of Vzz holds 1.68 electrons, and the two across it 1.89 each on average; I3's p orbital along the axis of Vzz holds 1.69 electrons, and the two across it 1.90 each on average. These counts move charge from anions to cations, so they compare only between sites with like neighbours, and to about 0.03 electron. In our tests such counts followed large changes of a gradient, but not always those of about 10%.", "The remaining notes are on the crystal's structure and ground state.", "The crystal's relaxation began in space group P-3m1 with 12 atoms in the primitive cell, and didn't keep that symmetry.", "The ground state's band edges weren't searched for again with spin–orbit coupling, so its gap with that may be too wide."]}, "run_times": {"this_property": ["r²SCAN+U+rVV10 single point with electric field gradients (24 atoms, 48 k-points, spin-polarised): 1.8 min on 16 vCPUs (Intel Xeon).", "r²SCAN+U+rVV10 single point (24 atoms, 48 k-points, spin-polarised): 3.6 min on 16 vCPUs (Intel Xeon).", "Together these used 86 vCPU-minutes."]}}